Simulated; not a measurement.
{"formula": "BaAgAl2", "space_group": "R-3m", "property": "magnetic ground state among collinear orders", "method": {"name": "r²SCAN", "program": "dft", "known_error": "On metals with no moment on V to Ni or in an f shell in our tests, it told rightly whether a magnet has a net moment or is an antiferromagnet in 4 of 7, gave moments to 7 of 18 that have no magnetic order, and made weak magnets' moments several times too large. Its competing phases and elements may have used any of our builds. Put on one zero, their energies agreed within 0.13 meV per atom in nine of ten, but about one magnetic run in fifty ended in another state."}, "notes": ["The moments are spins alone, and a site's is that within a sphere whose radius is about 0.4 of its atom's shortest bond."], "caution": "Some of these results are doubtful; see the notes after them.", "values": {"magnetic_order": "ferromagnetic", "kind_of_order_is_decided_in_this_method": true, "net_moment_μB_per_formula_unit": 0.71, "magnetisation_T": 0.077, "site_moments_μB": {"Ba": 0.12, "Al": 0.06}, "spin_polarisation_at_fermi_level_percent": -24, "list_of_orders": [{"order": "parallel spins", "energy_meV_per_magnetic_atom": 0}, {"order": "no moments", "energy_meV_per_magnetic_atom": 10.3}]}, "structure": {"cell": {"a": 4.484, "c": 18.632}, "sites": [["Ba", "3a", 0, 0, 0], ["Ag", "3b", 0, 0, 0.5], ["Al", "6c", 0, 0, 0.1976]], "relaxed_in": "r²SCAN", "starting_structure": "a calculated one from the Alexandria database"}, "ground_state": {"method": "r²SCAN", "program": "dft", "energy_above_hull_meV_per_atom": 62}, "notes_on_the_results": {"notes": ["By their coarse meshes of k-points, the list's energies can be several meV off.", "The polarisation is averaged over about 0.1 eV, and is negative since it favours the minority spin.", "DFT often gives a metal weak moments that the real one lacks, so this one's may not be real.", "This is the lowest state found from five collinear starts. The list's distances and energies, per Ba or Al atom, are from rougher runs with fewer k-points, on the structure relaxed from parallel spins. With the two compared states relaxed and with the full k-points, the best other state lies 8.6 meV per Ba or Al atom higher."]}}